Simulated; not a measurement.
{"formula": "Ge", "space_group": "P6_3/mmc", "property": "point defect", "of": {"defect": "Ge vacancy"}, "method": {"name": "r²SCAN supercell at one k-point, searched from several starting structures in PBEsol, corrected for its size, and set against HSE06's band edges", "program": "VASP 6.6.1, with our DFT code for the band edges and the permittivity, and pydefect 0.10.1 for the correction", "known_error": "This sort of defect wasn't checked systematically, but donors' levels deeper than 0.1 eV were 0.4 eV from measured ones on average, and anion vacancies' 0.6 eV; formation energies were 0.5 eV off for Schottky and Frenkel pairs, nearly all in halides, and a like calculation of neutral oxygen vacancies was 0.8 eV off; those tests had no host whose gap r²SCAN closes."}, "notes": ["In silicon so small a cell misses the pairing of the vacancy's bonds, so +1 comes out stable, which it isn't, and in r²SCAN the levels were 0.4 eV off.", "Charges from +2 to −4 were calculated, in a supercell of 48 atoms whose images lie 10.4 Å apart. There, at one mean-value k-point, away from Γ, VASP relaxed 16 defect structures with PBEsol, and then, with r²SCAN, the best at each charge that the defect held. A relaxation stops, often at its first step in the second functional, once it is predicted to gain under 4 meV more in the first or 8 meV in the second, and that gain is counted. One that runs out of steps may have up to 50 meV left. The size correction (after Kumagai and Oba) uses a static permittivity of 13.9 to 15.6 by axis, from our DFT code's perturbation theory with r²SCAN. That functional gives this crystal a direct gap of only 0.10 eV, so the permittivity is a rough one, from a coarse k-mesh that avoids the points of high symmetry."], "caution": "Some of these results are doubtful; see the notes after them.", "structure": {"cell": {"a": 3.996, "c": 6.603}, "sites": [["Ge", "4f", "1/3", "2/3", 0.063]], "relaxed_in": "r²SCAN", "starting_structure": "a calculated one from the Materials Project"}, "values": {"host_band_gap_eV": 0.39, "stable_charges": [0, -1, -2], "transition_levels": [{"charges": "0/-1", "above_valence_band_eV": 0.02, "below_conduction_band_eV": 0.37, "kind": "shallow acceptor"}, {"charges": "-1/-2", "above_valence_band_eV": 0.07, "below_conduction_band_eV": 0.31, "kind": "shallow acceptor"}], "formation_energy_with_fermi_level_at_valence_band_top_eV": {"0": 2.82, "-1": 2.83, "-2": 2.91, "-3": 3.48, "-4": 4.29}, "formation_energy_with_fermi_level_in_mid_gap_eV": 2.52, "growth_for_these_energies": {"favours_the_defect": "most", "chemical_potentials_from_elements_at_0_K_eV": {"Ge": 0.0}, "in_equilibrium_with": ["the phases into which the crystal would decompose, in its place"]}}, "ground_state": {"method": "r²SCAN", "program": "our DFT code", "energy_above_hull_meV_per_atom": 16, "magnetic_order": "none"}, "notes_on_the_results": {"notes": ["Aligned by the mean electrostatic potential, HSE06's valence-band top lies 0.11 eV below r²SCAN's, and its conduction-band bottom 0.17 eV above r²SCAN's, whose gap is 0.11 eV with the supercell's settings. Unless it is said below, a deep level stays put while those edges move, so its depth changes by that edge's shift.", "The level (0/−1) is shallow: no deeper state of its hole was found by a search that began in PBEsol, and a hydrogen-like model with a calculated band mass of 0.28 free-electron masses binds it by roughly 0.018 eV. The level (−1/−2) is shallow: no deeper state of its hole was found by a search that began in PBEsol, and a hydrogen-like model with a calculated band mass of 0.28 free-electron masses binds it by roughly 0.074 eV.", "At a charge of −2, its 4 nearest Ge (at first 2.46 Å away) move about 0.45 Å inwards.", "These energies put the crystal 16 meV per atom above its competing phases of other formulas, which is within the functional's error, so it is taken as level with them, which narrows the chemical potentials' range or fixes them.", "The size correction reaches 2.3 eV, so the energy at a charge of −4 is less sure.", "The remaining notes are on the crystal's structure and ground state.", "Another structure of this formula, a measured one (COD 9011999) in space group Fd-3m, lies 15 meV per atom below the crystal.", "In r²SCAN, a gap as narrow as this crystal's is often half the real one, or less."]}, "run_times": {"this_property": ["Our DFT code, r²SCAN single point, 2 runs (4 atoms): 5 s (144 k-points) and 12 s (2,890 k-points) on 4 vCPUs (AMD EPYC).", "Our DFT code, HSE06 single point with band energies, 3 runs (4 atoms, 196 k-points): from 17 s (bands at 1 k-point) to 19 s (bands at 3 k-points) on 16 vCPUs (AMD EPYC), summing to 55 s.", "Our DFT code, r²SCAN single point with band energies (4 atoms, 320 k-points, bands at 4 k-points): 4 s on 4 vCPUs (AMD EPYC).", "Our DFT code, r²SCAN DFPT permittivity and Born charges with their ground state (4 atoms, 144 k-points): 2.2 min on 4 vCPUs (AMD EPYC).", "Our DFT code, r²SCAN DFPT Γ-point phonons with their ground state (4 atoms, 144 k-points): 3.0 min on 4 vCPUs (AMD EPYC).", "pydefect, finite-size charge corrections, 16 runs: 2 to 3 s each on 4 vCPUs (AMD EPYC), summing to 39 s.", "Its runs, timed or not, include those on the perfect crystal, and any on an element, but not those behind its hull of competing phases."]}}